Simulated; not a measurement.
{"formula": "CrGeS3", "space_group": "P2_1/m", "property": "altermagnetism and spin splitting", "method": {"name": "r²SCAN+rVV10", "program": "dft", "known_error": "Its classing of a given order agreed with a second analysis for all 137 antiferromagnets in our tests, so it is as sure as the calculated order and structure."}, "notes": ["In the calculated order, spins are opposed in all of the Cr–Cr pairs at 3.43 Å and in none at 3.50 Å. The real crystal's pattern can be another.", "The remaining notes are on the crystal's structure and ground state.", "r²SCAN+rVV10 can choose the wrong magnetic order, or give one to a crystal that really has none."], "caution": "The crystal's structure or ground state is in some doubt; see the notes after the results.", "structure": {"cell": {"a": 6.154, "b": 3.502, "c": 8.703, "beta": 91.22}, "sites": [["Cr", "2e", 0.0748, 0.25, 0.1621], ["Ge", "2e", 0.4291, 0.25, 0.7968], ["S", "2e", 0.081, 0.25, 0.6901], ["S", "2e", 0.3929, 0.25, 0.3286], ["S", "2e", 0.7599, 0.25, 0.99]], "relaxed_in": "r²SCAN+rVV10", "starting_structure": "a calculated one from the Alexandria database"}, "values": {"is_altermagnet": false, "largest_spin_moment_within_a_sphere_μB": 2.71}, "ground_state": {"method": "r²SCAN+rVV10", "program": "dft", "energy_above_hull_meV_per_atom": 46, "magnetic_order": "antiferromagnetic"}, "notes_on_the_results": {"notes": ["It isn't an altermagnet, since a translation takes one spin's atoms to the other's, which makes the two spins' bands the same at every k-point. None of the orders that were searched is one.", "The remaining notes are on the crystal's structure and ground state.", "Another structure of this formula, one built by analogy with a form of CrGeTe₃, in space group R-3, lies 17 meV per atom below the crystal.", "Against the structure on which the magnetic orders were first compared, the lowest one's relaxation strains the crystal by up to 1.3% and shifts atoms by up to 0.08 Å.", "Calculated moments can open a gap as narrow as this crystal's in one that is really a metal, as r²SCAN's do in TaSe₂, though a real gap may also be wider."]}}